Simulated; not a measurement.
{"series": "Scattering at the faces of Ir (fcc), with one of its outermost Ir atoms missing from the cell", "what_changes": "the face", "about": "These values are gathered from the members' own records, and the series may have further members that aren't given here. A pair of members is compared in the methods that have both. The methods disagree on it if two put it in opposite orders, each by more than any stated margin, and it's otherwise too close to tell if one is within that margin. Signs are counted likewise. A percentage is null where the mean size is within the margin. Agreement between methods doesn't show that they're right.", "quantities": [{"quantity": "the defect's cross-section, in Å²", "methods_and_checks": ["Plane-wave PAW DFT in the DFT code gave the probabilities with which the face reflects each Bloch state at the Fermi level of a half-infinite crystal into each other one. Boltzmann's equation then gave what that costs a current along the face, with the crystal's own band velocities and one mean free path for all states. Nothing is fitted. Structures were relaxed in r²SCAN (with rVV10 under a sheet), in cells about 1 nm wide, but for steps and ordered layers. A learned potential first relaxed any defects and roughness, and annealed or melted any cover that was laid at random, which may have ordered. All methods share those structures. Faces and their endings were chosen by their geometry, and not by their energies. drift_lost is 0 for a face that keeps every electron's velocity along it, and 1 for a diffuse one, and it passes 1 where electrons are turned back. One minus it is the specularity that gives a thick film the same resistivity under Fuchs' boundary condition on this crystal's own Fermi surface. That isn't the one that the free-electron formula would fit, nor the share that keeps its wavevector. The added resistivity times the thickness is for one such face on a film that is much thicker than the mean free path, and doesn't depend on that path. Both are means over the current's directions in the face, unless one is named. A point defect's cross-section is the rise in drift_lost over the flat bare face's, times the area for each defect. The atoms are frozen. Left out are roughness on scales beyond the cell, any conduction by surface states or by a covering layer itself, collisions while an electron lingers at the face, and a thin film's own quantised bands. This method missed its lab check. The main method differed from 14 measured rises in resistivity of thin single-crystal films, of 6 elemental metals, by a factor of 1.8 on average (all too low), with a guessed roughness or cover and the other face diffuse. In the one magnet it was over fourfold too low. It differed from 12 measured effects of covering or roughening a face by a factor of 2.0 on average, and on differences between one metal's covers did hardly better than predicting none. Nearly all of those measurements are from one laboratory. No compound has a firm check. Earlier calculations of scattering at faces missed too. For adsorbates in eight small cells, a cutoff of 570 eV, a thicker slab and a denser self-consistent mesh each moved drift_lost by at most 1.5%, four times the summed k-points by at most 3% (but one bare face's by 7%), and a deeper and finer relaxation by at most 6%. Cells 1.5 times as wide moved it by at most 3% for four rough faces and by +13% for an oxidised one, and raised four lone adsorbates' cross-sections by 0 to 23%. A smearing of 0.2 eV can itself change a face's reflections. Quantum wave packets, in tight-binding models fitted to DFT, were run on wide unrelaxed films 4 to 10 nm thick, with a lifetime of 15 fs. Their rise over the bulk's resistivity was the following multiple of this model's for the same finite film: 1.07 to 1.4 for rough Cu(111) and Cu(100), 1.4 to 1.6 for rough Rh(111), 1.6 to 2.4 for rough Mo(100), 0.8 to 0.9 for flat Cu(111), 1.2 to 1.3 for flat Rh(111), and 1.6 to 1.9 for flat Mo(100). On flat Cu(100) they gave a rise of 2 to 4%, where this model gives under 0.5%."], "members": [{"member": "Ir(111)", "note": "It has one in each 102 Å².", "r²SCAN": 19.0, "PBEsol": 17.1, "LAK": 21.3, "PBEsol+SOC": 20.9}, {"member": "Ir(100)", "note": "It has one in each 118 Å².", "r²SCAN": 31.0, "PBEsol": 30.5, "LAK": 31.1, "PBEsol+SOC": 31.9}], "agreement": {"margin": 1.5, "all methods": {"on_each_member's_sign": {"agree": 2, "disagree": 0}, "on_each_pair's_order": {"agree": 1, "disagree": 0}}, "PBEsol against r²SCAN": {"on_each_member's_sign": {"agree": 2, "disagree": 0}, "on_each_pair's_order": {"agree": 1, "disagree": 0}, "mean_difference": -1.2, "mean_absolute_difference_as_percent_of_the_mean_size": 4.8, "mean_absolute_difference_in_changes_between_members_as_percent_of_their_mean_size": 11.7}, "LAK against r²SCAN": {"on_each_member's_sign": {"agree": 2, "disagree": 0}, "on_each_pair's_order": {"agree": 1, "disagree": 0}, "mean_difference": 1.2, "mean_absolute_difference_as_percent_of_the_mean_size": 4.8, "mean_absolute_difference_in_changes_between_members_as_percent_of_their_mean_size": 18.3}, "PBEsol+SOC against r²SCAN": {"on_each_member's_sign": {"agree": 2, "disagree": 0}, "on_each_pair's_order": {"agree": 1, "disagree": 0}, "mean_difference": 1.4, "mean_absolute_difference_as_percent_of_the_mean_size": 5.6, "mean_absolute_difference_in_changes_between_members_as_percent_of_their_mean_size": 8.3}}}, {"quantity": "the rise in resistivity times thickness for one defect on each nm², in µΩ cm nm", "methods_and_checks": ["Plane-wave PAW DFT in the DFT code gave the probabilities with which the face reflects each Bloch state at the Fermi level of a half-infinite crystal into each other one. Boltzmann's equation then gave what that costs a current along the face, with the crystal's own band velocities and one mean free path for all states. Nothing is fitted. Structures were relaxed in r²SCAN (with rVV10 under a sheet), in cells about 1 nm wide, but for steps and ordered layers. A learned potential first relaxed any defects and roughness, and annealed or melted any cover that was laid at random, which may have ordered. All methods share those structures. Faces and their endings were chosen by their geometry, and not by their energies. drift_lost is 0 for a face that keeps every electron's velocity along it, and 1 for a diffuse one, and it passes 1 where electrons are turned back. One minus it is the specularity that gives a thick film the same resistivity under Fuchs' boundary condition on this crystal's own Fermi surface. That isn't the one that the free-electron formula would fit, nor the share that keeps its wavevector. The added resistivity times the thickness is for one such face on a film that is much thicker than the mean free path, and doesn't depend on that path. Both are means over the current's directions in the face, unless one is named. A point defect's cross-section is the rise in drift_lost over the flat bare face's, times the area for each defect. The atoms are frozen. Left out are roughness on scales beyond the cell, any conduction by surface states or by a covering layer itself, collisions while an electron lingers at the face, and a thin film's own quantised bands. This method missed its lab check. The main method differed from 14 measured rises in resistivity of thin single-crystal films, of 6 elemental metals, by a factor of 1.8 on average (all too low), with a guessed roughness or cover and the other face diffuse. In the one magnet it was over fourfold too low. It differed from 12 measured effects of covering or roughening a face by a factor of 2.0 on average, and on differences between one metal's covers did hardly better than predicting none. Nearly all of those measurements are from one laboratory. No compound has a firm check. Earlier calculations of scattering at faces missed too. For adsorbates in eight small cells, a cutoff of 570 eV, a thicker slab and a denser self-consistent mesh each moved drift_lost by at most 1.5%, four times the summed k-points by at most 3% (but one bare face's by 7%), and a deeper and finer relaxation by at most 6%. Cells 1.5 times as wide moved it by at most 3% for four rough faces and by +13% for an oxidised one, and raised four lone adsorbates' cross-sections by 0 to 23%. A smearing of 0.2 eV can itself change a face's reflections. Quantum wave packets, in tight-binding models fitted to DFT, were run on wide unrelaxed films 4 to 10 nm thick, with a lifetime of 15 fs. Their rise over the bulk's resistivity was the following multiple of this model's for the same finite film: 1.07 to 1.4 for rough Cu(111) and Cu(100), 1.4 to 1.6 for rough Rh(111), 1.6 to 2.4 for rough Mo(100), 0.8 to 0.9 for flat Cu(111), 1.2 to 1.3 for flat Rh(111), and 1.6 to 1.9 for flat Mo(100). On flat Cu(100) they gave a rise of 2 to 4%, where this model gives under 0.5%."], "members": [{"member": "Ir(111)", "note": "It has one in each 102 Å².", "r²SCAN": 1.11, "PBEsol": 1.0, "LAK": 1.26, "PBEsol+SOC": 1.3}, {"member": "Ir(100)", "note": "It has one in each 118 Å².", "r²SCAN": 2.3, "PBEsol": 2.24, "LAK": 2.34, "PBEsol+SOC": 2.45}], "agreement": {"margin": 0.2, "all methods": {"on_each_member's_sign": {"agree": 2, "disagree": 0}, "on_each_pair's_order": {"agree": 1, "disagree": 0}}, "PBEsol against r²SCAN": {"on_each_member's_sign": {"agree": 2, "disagree": 0}, "on_each_pair's_order": {"agree": 1, "disagree": 0}, "mean_difference": -0.085, "mean_absolute_difference_as_percent_of_the_mean_size": 5.0, "mean_absolute_difference_in_changes_between_members_as_percent_of_their_mean_size": 4.2}, "LAK against r²SCAN": {"on_each_member's_sign": {"agree": 2, "disagree": 0}, "on_each_pair's_order": {"agree": 1, "disagree": 0}, "mean_difference": 0.095, "mean_absolute_difference_as_percent_of_the_mean_size": 5.6, "mean_absolute_difference_in_changes_between_members_as_percent_of_their_mean_size": 9.2}, "PBEsol+SOC against r²SCAN": {"on_each_member's_sign": {"agree": 2, "disagree": 0}, "on_each_pair's_order": {"agree": 1, "disagree": 0}, "mean_difference": 0.17, "mean_absolute_difference_as_percent_of_the_mean_size": 10.0, "mean_absolute_difference_in_changes_between_members_as_percent_of_their_mean_size": 3.4}}}]}